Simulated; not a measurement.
{"formula": "C7H7NO2", "space_group": "P2_1", "property": "orbital make-up of the electronic states", "method": {"name": "r²SCAN+rVV10, with Löwdin's projections of the states", "program": "our DFT code", "known_error": "In our tests on 61 crystals, our DFT code and VASP agreed within 0.05 eV on a centre and 1 point on a share nine times in ten, but another choice of orbitals often changes a share by 10 to 60% of itself, and typically moves a centre by 0.1 eV, or by 0.3 for an early metal's d and 0.7 for a metal's p."}, "notes": ["Our DFT code projects the states on free atoms' orbitals, made orthogonal by Löwdin's method, and our own script averages over energy, so counts and shares are approximate.", "A shell's centre is the mean energy of the middle 80% of its filled states, over all its element's atoms, and its marks are the means around their 10% and 90% points. Its count includes its share of the bonds, so a formally empty shell has one too.", "What a shell has below the lowest energy that is counted, as in the 2s bands of N, O and F, is left out, so its count can be short.", "Energies are from the valence-band top, and states are counted down to −12 eV. A shell may have gaps between its marks, so its centre is a mean and needn't be a level. Weight in a distant band can pull a mark far out, and the centre too.", "The shares of the highest filled and the lowest empty state are means over any states that are degenerate with them. Those within 0.3 eV can differ, since a flatter band nearby can outweigh that state.", "The rest of the states lies in shells that aren't named, such as most elements' outer s, or in no orbital, as between the atoms.", "The remaining notes are on the crystal's structure and ground state.", "In a crystal of molecules, the gap in r²SCAN+rVV10 was typically 35 to 45% narrower than by G₀W₀ in our tests."], "structure": {"cell": {"a": 3.672, "b": 13.637, "c": 5.926, "beta": 92.68}, "sites": [["C", "2a", 0.0011, 0, 0.4578], ["C", "2a", 0.0875, 0.6778, 0.4679], ["C", "2a", 0.1286, 0.581, 0.3989], ["C", "2a", 0.2803, 0.5649, 0.1913], ["C", "2a", 0.3351, 0.7388, 0.1447], ["C", "2a", 0.3843, 0.6442, 0.0638], ["C", "2a", 0.4452, 0.8268, 0.0157], ["H", "2a", 0.0333, 0.1936, 0.3722], ["H", "2a", 0.0636, 0.8576, 0.45], ["H", "2a", 0.2086, 0.8714, 0.9648], ["H", "2a", 0.3158, 0.491, 0.1304], ["H", "2a", 0.4148, 0.3064, 0.1355], ["H", "2a", 0.3783, 0.3737, 0.8774], ["H", "2a", 0.5079, 0.632, 0.9039], ["O", "2a", 0.048, 0.4124, 0.4538], ["O", "2a", 0.1434, 0.0145, 0.2787], ["N", "2a", 0.1864, 0.7543, 0.3456]], "relaxed_in": "r²SCAN+rVV10", "starting_structure": "a measured one from the Crystallography Open Database"}, "values": {"filled_shells": {"C 2p": {"electrons_per_atom": 2.7, "centre_eV": -4.39, "lower_mark_eV": -8.7, "upper_mark_eV": -0.7}, "H 1s": {"electrons_per_atom": 0.7, "centre_eV": -5.02, "lower_mark_eV": -9.8, "upper_mark_eV": -2.4}, "O 2p": {"electrons_per_atom": 4.7, "centre_eV": -3.08, "lower_mark_eV": -7.5, "upper_mark_eV": -0.2}, "N 2p": {"electrons_per_atom": 3.6, "centre_eV": -3.59, "lower_mark_eV": -9.5, "upper_mark_eV": -0.6}}, "shares_within_0.3_eV_of_the_valence_band_top_percent": {"O 2p": 67, "C 2p": 21, "N 2p": 7, "H 1s": 2, "the rest": 4}, "shares_within_0.3_eV_of_the_conduction_band_bottom_percent": {"C 2p": 72, "O 2p": 12, "N 2p": 9, "H 1s": 3, "the rest": 4}, "shares_of_the_highest_filled_state_percent": {"O 2p": 61, "C 2p": 21, "N 2p": 13, "H 1s": 2, "the rest": 5}, "shares_of_the_lowest_empty_state_percent": {"C 2p": 74, "O 2p": 13, "N 2p": 6, "H 1s": 3, "the rest": 3}}, "ground_state": {"method": "r²SCAN+rVV10", "program": "our DFT code", "energy_above_hull_meV_per_atom": 169, "magnetic_order": "none"}, "notes_on_the_results": {"notes": ["The remaining notes are on the crystal's structure and ground state.", "Its volume ends 8% smaller than in the measured structure from which it began. The calculation leaves out thermal and zero-point expansion."]}, "run_times": {"this_property": ["Our DFT code, r²SCAN+rVV10 single point with density of states (34 atoms, 105 k-points, 600-point k-mesh for the density of states): 80 s on 16 vCPUs (AMD EPYC)."]}}